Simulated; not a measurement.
{"formula": "Bi2O2Se", "space_group": "C2/c", "property": "self-trapping of a carrier as a small polaron", "of": {"carrier": "electron"}, "method": {"name": "r²SCAN+rVV10 supercell at one k-point, searched from several distortions in PBEsol, with the carrier's self-interaction avoided by taking its energy from an orbital of the distorted, neutral cell and its forces from a run with a twentieth of it", "program": "VASP 6.6.1, with our DFT code for the permittivities", "known_error": "In 34 cases in oxides and halides, of which only three were free holes, it agreed with measurement on whether a carrier traps itself."}, "notes": ["A starting distortion around a single atom was calculated for Bi, and for no other element.", "The values leave out spin–orbit coupling.", "The remaining notes are on the crystal's structure and ground state.", "Without spin–orbit coupling, the gap in r²SCAN+rVV10 of a compound of Pb, Bi or Po can be far wider than the real one, as it is in PbTe and Bi₂Te₃.", "With spin–orbit coupling a gap in r²SCAN+rVV10 is usually too narrow, so it needn't be nearer the real one than the gap without."], "caution": "The crystal's structure or ground state is in some doubt; see the notes after the results.", "values": {"trapping_energy_eV": 0.0}, "structure": {"cell": {"a": 9.985, "b": 6.789, "c": 6.963, "beta": 123.51}, "sites": [["Bi", "8f", 0.1355, 0.1845, 0.1679], ["O", "8f", 0.1146, 0.0965, 0.4808], ["Se", "4e", 0, 0.576, 0.25]], "relaxed_in": "r²SCAN+rVV10", "starting_structure": "a calculated one from the Alexandria database"}, "ground_state": {"method": "r²SCAN+rVV10", "program": "our DFT code", "energy_above_hull_meV_per_atom": 127, "magnetic_order": "none"}, "repeats": [{"of": "the study of self-trapping", "report": ["Self-trapping wasn't repeated, since no localised state was found."]}], "notes_on_the_results": {"notes": ["The supercell has 50 atoms, and its images lie 9.7 Å apart. In that cell, at one mean-value k-point, away from Γ, VASP relaxed three starting distortions with PBEsol, in which none bound the electron, and then the likeliest of them with r²SCAN+rVV10. In r²SCAN+rVV10, at that k-point, the undistorted cell's lowest empty orbital is 77% on Bi, 14% on O and 9% on Se, counting only what lies within spheres about the atoms, which would miss much of it if it is s-like.", "No self-trapped electron was found. From the likeliest starting structure it spread too far to count as localised in both functionals, even when the forces that it exerts on the atoms were artificially increased. So the trapping energy is given as 0. A large polaron, wider than the cell, isn't ruled out.", "The remaining notes are on the crystal's structure and ground state.", "The crystal lies 127 meV per atom above another structure of this formula, one from the Materials Project in space group I4/mmm."]}, "run_times": {"this_property": ["Our DFT code, r²SCAN single point, 2 runs (10 atoms): 6 s (48 k-points) and 16 s (6×6×6 k-mesh) on 4 vCPUs (AMD EPYC).", "Our DFT code, r²SCAN single point with band energies, 3 runs (10 atoms, 48 k-points): from 7 s (bands at 48 k-points) to 12 s (bands at 98 k-points) on 4 vCPUs (AMD EPYC), summing to 26 s.", "Our DFT code, r²SCAN DFPT Γ-point phonons, permittivity and Born charges with their ground state (10 atoms, 80 k-points, further k-points of its own for the field's response): 72 s on 16 vCPUs (AMD EPYC)."]}}